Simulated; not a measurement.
{"formula": "K2TlSc3F12", "space_group": "R-3m", "property": "effective masses", "method": {"name": "r²SCAN without spin–orbit coupling or phonons, as the bare bands' conductivity masses, averaged over each edge's carriers at 300 K", "program": "The DFT code and BoltzTraP2 26.3.1"}, "notes": ["A carrier's mass is the harmonic mean over directions.", "The distance to the next band is the least at one k-point, among the states within 0.1 eV of the edge.", "Spin–orbit coupling on its heavy atoms can change the masses markedly.", "Values are capped at 50 mₑ. A heavier mass is only rough, and the interpolation's noise can make it far too light.", "Coordinates of k are in the reciprocal axes of the conventional cell.", "The remaining notes are on the crystal's structure and ground state.", "The gap of a halide in r²SCAN is typically 25 to 35% too narrow, by our tests."], "caution": "Some of these results are doubtful; see the notes after them.", "structure": {"cell": {"a": 7.781, "c": 18.424}, "sites": [["K", "6c", 0, 0, 0.3652], ["Tl", "3a", 0, 0, 0], ["Sc", "9d", 0.5, 0, 0.5], ["F", "18h", 0.1248, 0.8752, 0.1505], ["F", "18h", 0.1413, 0.8587, 0.7283]], "relaxed_in": "r²SCAN", "starting_structure": "a calculated one from the Alexandria database"}, "values": {"electron_mass_mₑ": 7.7, "electron_masses_by_direction_mₑ": {"in the ab plane": 5.2, "along c": "over 50"}, "electron_density_of_states_mass_mₑ": 14, "effective_density_of_conduction_states_at_300_K_per_cm3": 1.4e+21, "conduction_bottom_at": "Γ", "distance_to_the_next_conduction_band_eV": 0.0, "hole_mass_mₑ": 7.5, "hole_masses_by_direction_mₑ": {"in the ab plane": 8.6, "along c": 6.0}, "hole_density_of_states_mass_mₑ": 16, "effective_density_of_valence_states_at_300_K_per_cm3": 1.5e+21, "valence_top_at": "zone-boundary point k = (0, 0.5, 1)", "distance_to_the_next_valence_band_eV": 1.48}, "ground_state": {"method": "r²SCAN", "program": "dft", "energy_above_hull_meV_per_atom": 50, "magnetic_order": "none"}, "notes_on_the_results": {"notes": ["Electrons, whose edge lies at Γ: 5.16 mₑ in the ab plane and 6100 along c, with a harmonic mean of 7.73. Their density-of-states mass, with all bands and valleys, is 14.3 mₑ. Two bands meet at the edge, to within 5 meV.", "HSE06 puts the conduction bottom at zone-boundary point k = (0, 0, 1.5), so the electrons' masses may differ from these.", "With spin–orbit coupling the conduction bottom is at the zone-boundary point k = (0, 0, 1.5), so the electrons' masses may differ from these."], "on_the_method": {"known_error": "We have no test on bands as narrow as its electrons' and holes', whose masses depend strongly on the functional, and whose real carriers often hop as small polarons."}}, "run_times": {"this_property": ["r²SCAN single point with band energies, 2 runs (18 atoms, 3×3×3 k-mesh): 7 s (bands at 2 k-points) and 12 s (bands at 31 k-points) on 4 vCPUs (Intel Xeon).", "r²SCAN single point with band energies, 3 runs (18 atoms, 3×3×3 k-mesh): from 13 s to 19 s (both of those: bands at 320 k-points) on 16 vCPUs, summing to 48 s.", "BoltzTraP2, band interpolation and Boltzmann transport (18 atoms, 7 bands, 118 irreducible k-points): 5 s on 4 vCPUs (Intel Xeon).", "Together these used 14 vCPU-minutes."]}}